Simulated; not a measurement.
{"formula": "La4Ir2F", "space_group": "Fd-3m", "property": "Bader charges", "method": {"name": "r²SCAN, with Bader's analysis of the density", "program": "our DFT code", "known_error": "In our tests on over 100 crystals, our DFT code's and VASP's mean charges of an element differed by 0.01 e in the median, and by about 0.3 e at most, in perchlorates, where our DFT code's match a calculation with all the electrons."}, "notes": ["A Bader charge is not an oxidation state: in a salt it's usually smaller, and in an alloy it also counts how the atoms share the space.", "Our own script averages the atoms' charges, and gives any maximum of the density on a bond between two like atoms of a non-metal or metalloid to those atoms.", "Electrons between the atoms, as in an electride, count as an atom's unless the density has a maximum there.", "The values leave out spin–orbit coupling."], "caution": "The crystal's structure or ground state is in some doubt; see the notes after the results.", "structure": {"origin_choice": 2, "cell": {"a": 11.743}, "sites": [["La", "32e", 0.2452, 0.2452, 0.2452], ["Ir", "16c", 0, 0, 0], ["F", "8b", 0.375, 0.375, 0.375]], "relaxed_in": "r²SCAN", "starting_structure": "a calculated one from the Alexandria database"}, "values": {"mean_charges_e": {"La": 1.26, "Ir": -2.04, "F": -0.93}, "mean_basin_volumes_Å3": {"La": 29.4, "Ir": 34.3, "F": 16.2}}, "ground_state": {"method": "r²SCAN", "program": "our DFT code", "energy_above_hull_meV_per_atom": 24, "magnetic_order": "ferromagnetic", "kind_of_order_is_decided_in_this_method": false}, "notes_on_the_results": {"notes": ["The remaining notes are on the crystal's structure and ground state.", "The magnetic order is undecided, since a rougher run with opposed spins, which are slight within the atomic spheres, ended near or below parallel spins and wasn't followed up. DFT often gives a metal weak moments that the real one lacks, so this one's may not be real."]}, "run_times": {"this_property": ["Our DFT code, r²SCAN single point with Bader charges (14 atoms, 6×6×6 k-mesh, spin-polarised): 2.3 min on 4 vCPUs (AMD EPYC)."]}}